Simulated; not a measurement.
{"formula": "Ta2O5", "space_group": "C2/c", "property": "point defect", "of": {"defect": "C on O's site", "site": ["O", "8f", 0.1103, 0.4452, 0.975]}, "method": {"name": "DD-RSH-CAM supercell at one k-point, with the atoms relaxed from where r²SCAN left them after a search in PBEsol, and corrected for its size, with r²SCAN's changes of energy in a larger supercell of 168 atoms", "program": "VASP 6.6.1, with our DFT code for the band gap and the permittivities, and pydefect 0.10.1 for the correction", "known_error": "Four deep acceptors' levels were 0.4 to 1.2 eV deeper than measured; those tests had no larger supercell and no relaxation in the hybrid."}, "notes": ["The remaining notes are on the crystal's structure and ground state.", "In a wide-gap oxide of Ti, V, Nb, Ta, Mo or W, the gap in r²SCAN is typically 0 to 15% below the measured edge of absorption, by our tests."], "caution": "Some of these results are doubtful; see the notes after them.", "structure": {"cell": {"a": 12.82, "b": 4.867, "c": 5.534, "beta": 103.83}, "sites": [["Ta", "8f", 0.1403, 0.2463, 0.2653], ["O", "4e", 0, 0.1032, 0.25], ["O", "8f", 0.1103, 0.4452, 0.975], ["O", "8f", 0.2049, 0.0707, 0.6276]], "relaxed_in": "r²SCAN", "starting_structure": "a calculated one from the Open Quantum Materials Database"}, "values": {"host_band_gap_eV": 5.71, "stable_charges": null, "transition_levels": [{"charges": "+4/+2", "above_valence_band_eV": 3.9, "below_conduction_band_eV": 1.8}, {"charges": "+2/-2", "above_valence_band_eV": null, "below_conduction_band_eV": null}]}, "ground_state": {"method": "r²SCAN", "program": "our DFT code", "energy_above_hull_meV_per_atom": 0, "magnetic_order": "none"}, "notes_on_the_results": {"notes": ["Charges from +4 to −2 were calculated, in a supercell of 70 atoms whose images lie 9.7 Å apart. There, at one mean-value k-point, away from Γ, VASP relaxed 147 defect structures with PBEsol, and then, with r²SCAN, the best at each charge that the defect held. A relaxation stops, often at its first step in the second functional, once it is predicted to gain under 4 meV more in the first or 8 meV in the second, and that gain is counted. One that runs out of steps may have up to 50 meV left. The size correction (after Kumagai and Oba) uses a static permittivity of 20 to 47 by axis. Each of three sites of O had its own search through the charges. The numbers here are for the site O2, on which the defect costs least in r²SCAN, to within 0.05 eV, at a charge of +4.", "VASP then relaxed the perfect cell and seven of the defect's structures in DD-RSH-CAM, on the same lattice. The perfect cell's atoms moved by up to 0.07 Å, which gained 0.40 eV, and the defect's structures were given the same moves beforehand. The valence-band top is the perfect cell's highest level, moved by r²SCAN's step from its k-point to the true top. The gap of 5.71 eV is DD-RSH-CAM's by our DFT code on r²SCAN's structure, plus the 0.03 eV by which relaxing widened it at the cell's k-point. These values leave out spin–orbit coupling, which narrows the ground state's gap by 0.04 eV. DD-RSH-CAM's share of exact exchange falls from 100% at short range to 20% at long range, which is the inverse of the crystal's electronic permittivity, and is half way between at 0.3 Å. Where a band edge is made of d levels whose shell isn't full, DD-RSH-CAM's gap can be far too wide: by 1 to 3 eV in the monoxides from MnO to NiO (Liu et al., 2020, J. Phys.: Condens. Matter 32, 015502). In our tests it is 0.7 eV too wide in TiO₂, whose shell is empty, and in LiCoO₂, whose cobalt has no moment, it is 6.5 eV where HSE06 gives 4.2.", "The study in r²SCAN has these doubts. The closed shell at a charge of 0 came out unstable beside a stable open one, from whose structure it wasn't started. So a lower form or spin of it may have been missed, and its energy and levels aren't settled. That charge may be the lowest in mid-gap, so the energy there isn't settled. The hybrid started only from its structures, so a level beside a charge of 0 isn't settled here either.", "With r²SCAN, VASP also relaxed the states that are stable or nearly so in a larger supercell, of 168 atoms whose images lie 12.8 Å apart, and corrected them likewise. That changed their energies by +0.47 eV at +4, +0.27 eV at +3, +0.14 eV at +2, +0.04 eV at +1, −0.04 eV at 0, 0.00 eV at −1 and +0.06 eV at −2. DD-RSH-CAM wasn't run in that cell, and its energies at those charges are given the same changes. A still larger cell might move a level by up to as much again, either way.", "As the Fermi level rises through the gap, the defect's charge seems to go from +4 to +2, then −2. (+4/+2) lies 3.90 eV above the valence-band top and 1.80 eV below the conduction-band bottom. It takes more than one electron at once (negative U), and there the charge +3 lies 0.25 eV higher. (+2/−2) isn't settled, and came out 4.00 eV above the valence-band top and 1.71 eV below the conduction-band bottom. It takes more than one electron at once (negative U), and there the charge +1 lies 0.03 eV higher, 0 lies 0.01 eV higher and −1 lies 0.16 eV higher.", "Counting from the valence-band top, the study from r²SCAN's energies, in HSE06's gap of 4.7 eV, has (+4/+2) at 2.95 eV; (+2/+1) at 3.23 eV; (+1/−2) at 3.25 eV. That puts (+4/+2) 1.74 eV, (+2/+1) 1.46 eV and (+1/−2) 1.45 eV below HSE06's conduction-band bottom. Not all of that study's levels are settled.", "At a charge of −2, it has 2 Ta at 1.87 Å, where O had 2 Ta at 1.82 to 1.98 Å, and lies 0.4 Å off the site. At a charge of +2, it has 1 O at 1.27 Å, where O had 2 Ta at 1.82 to 1.98 Å, and lies 0.9 Å off the site, and one O atom has moved 0.9 Å towards the defect's site. At a charge of +4, it has 2 O at 1.26 to 1.30 Å, where O had 2 Ta at 1.82 to 1.98 Å, and lies 1.6 Å off the site.", "At a charge of 0 it can rearrange, but the best such structure that was found misses being stable by 0.01 eV where it comes nearest: it has 1 O at 1.45 Å and 2 Ta at 1.98 to 2.04 Å, where O had 2 Ta at 1.82 to 1.98 Å, and lies 0.8 Å off the site.", "The defect's own relaxation in DD-RSH-CAM gained 0.09 eV at +4, 0.06 eV at +3, 0.16 eV at +2, 0.08 eV at +1, 0.03 eV at 0, 0.01 eV at −1 and 0.04 eV at −2.", "The following capture's numbers are only for information, and aren't settled, since one of its two states isn't counted as stable. At a charge of +2 the defect can capture a hole from the valence-band top, which frees 3.65 eV. The atoms then move, by 10.4 amu^½ Å in mass-weighted distance, and give 1.46 eV to phonons, so the emission peaks at 2.19 eV. Of that relaxation, 0.49 eV is the correction for the cell's size, mostly for the ions' polarisation beyond it. The motion and its forces are only those within the cell. By the forces that set off that motion, the phonons' mean energy is 106 meV, and so the Huang–Rhys factor is 14. That makes the band 0.93 eV wide at half its height in the cold, and 0.94 eV at 300 K. The two states' parabolas cross 0.82 eV up, which is the classical barrier to capture without light. Any error in DD-RSH-CAM's gap passes into these energies. This capture is at the level (+3/+2), 3.65 eV above the valence-band top and 2.05 eV below the conduction-band bottom. That isn't among the levels above, since the state at a charge of +3 misses being stable by 0.25 eV where it comes nearest. In that state, with one unpaired electron and 49% of the atoms' spin on one C, it has 2 O at 1.33 to 1.37 Å, where O had 2 Ta at 1.82 to 1.98 Å, and lies 1.5 Å off the site.", "The levels on the other sites are only for information, and are from r²SCAN's energies in the first supercell, counted from HSE06's valence-band top. On O3 it costs 0.53 eV more in mid-gap, and has (+4/0) at 2.98 eV; (0/−2) at 3.07 eV. On O1 it costs 0.23 eV more in mid-gap, and has (+4/−2) at 3.11 eV.", "No charge more positive than +4 was calculated, though it may reach one, so a level may be missing. Only the nearest neighbours are listed, so longer bonds may be left out. An element's sites are numbered in the order in which the structure lists them."]}, "run_times": {"this_property": ["Our DFT code, r²SCAN DFPT permittivity and Born charges with their ground state (14 atoms, 60 k-points, 60-point k-mesh for the density and further k-points of its own for the field's response): 9 s on 16 vCPUs (Intel Xeon).", "Our DFT code, RPA@r²SCAN dielectric matrix at one q-point with its ground state (14 atoms, 6 k-points, 699 empty bands, 150 eV screening cutoff): 12 s on 16 vCPUs (AMD EPYC).", "Our DFT code, DD-RSH-CAM single point (14 atoms, 36 k-points): 28 s on 16 vCPUs (AMD EPYC).", "Our DFT code, DD-RSH-CAM's screened stand-in single point with band energies (14 atoms, 36 k-points, bands at 7 k-points): 66 s on 16 vCPUs (AMD EPYC).", "Our DFT code, r²SCAN single point (14 atoms, 60 k-points): 4 s on 4 vCPUs (AMD EPYC).", "Our DFT code, HSE06 single point with band energies (14 atoms, 36 k-points, bands at 7 k-points): 61 s on 16 vCPUs (AMD EPYC).", "Our DFT code, r²SCAN single point with band energies (14 atoms, 120 k-points, bands at 4 k-points): 8 s on 4 vCPUs (AMD EPYC).", "Our DFT code, r²SCAN DFPT Γ-point phonons, permittivity and Born charges with their ground state (14 atoms, 60 k-points, 60-point k-mesh for the density and further k-points of its own for the field's response): 23 s on 16 vCPUs (AMD EPYC).", "pydefect, finite-size charge corrections, 142 runs: 1 to 3 s each on 4 vCPUs, summing to 4.9 min.", "Its runs, timed or not, include those on the perfect crystal, and the semilocal search for the defect's structures."]}}